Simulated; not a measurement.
{"formula": "Sc12PdIn3", "space_group": "P4/mmm", "property": "magnetic ground state among collinear orders", "method": {"name": "r²SCAN", "program": "dft", "known_error": "On metals with no moment on V to Ni or in an f shell in our tests, it told rightly whether a magnet has a net moment or is an antiferromagnet in 4 of 7, gave moments to 7 of 18 that have no magnetic order, and made weak magnets' moments several times too large. Its competing phases and elements may have used any of our builds. Put on one zero, their energies agreed within 0.13 meV per atom in nine of ten, but about one magnetic run in fifty ended in another state."}, "notes": ["The moments are spins alone, and a site's is that within a sphere whose radius is about 0.4 of its atom's shortest bond.", "A label such as Sc1 counts that element's sites, in the structure's order.", "The polarisation is averaged over about 0.1 eV.", "r²SCAN can give a metal moments that are too large, or that the real one lacks, and can choose the wrong order."], "caution": "Some of these results are doubtful; see the notes after them.", "structure": {"cell": {"a": 4.535, "c": 17.512}, "sites": [["Sc", "1a", 0, 0, 0], ["Sc", "1b", 0, 0, 0.5], ["Sc", "2g", 0, 0, 0.2409], ["Sc", "4i", 0, 0.5, 0.1117], ["Sc", "4i", 0, 0.5, 0.3711], ["Pd", "1c", 0.5, 0.5, 0], ["In", "1d", 0.5, 0.5, 0.5], ["In", "2h", 0.5, 0.5, 0.2422]], "relaxed_in": "r²SCAN", "starting_structure": "a calculated one from the Alexandria database"}, "values": {"magnetic_order": "ferromagnetic", "kind_of_order_is_decided_in_this_method": false, "net_moment_μB_per_formula_unit": 5.41, "magnetisation_T": 0.18, "site_moments_μB": {"Sc1": 0.05, "Sc2": 0.5, "Sc3": 0.45, "Sc4": 0.19, "Sc5": 0.47, "In1": -0.07, "In2": -0.05}, "spin_polarisation_at_fermi_level_percent": 48, "list_of_orders": [{"order": "spins opposed in none of the Sc3–Sc5 pairs at 3.22 Å, half of the Sc1–Sc3 pairs at 4.22 Å and none of the Sc4–Sc5 pairs at 4.54 Å (0.2 to 0.5 μB on only 5/6 of the Sc)", "energy_meV_per_magnetic_atom": -0.8}, {"order": "spins opposed in none of the Sc3–Sc5 pairs at 3.22 Å, all of the Sc4–Sc4 pairs at 3.91 Å and none of the Sc4–Sc5 pairs at 4.54 Å", "energy_meV_per_magnetic_atom": 0.0}, {"order": "spins opposed in none of the Sc3–Sc5 pairs at 3.22 Å and all of the Sc1–Sc3 pairs at 4.22 Å (0.5 μB on only 2/3 of the Sc)", "energy_meV_per_magnetic_atom": 0.0}, {"order": "parallel spins", "energy_meV_per_magnetic_atom": 0}]}, "ground_state": {"method": "r²SCAN", "program": "dft", "energy_above_hull_meV_per_atom": 73}, "notes_on_the_results": {"notes": ["By their coarse meshes of k-points, the list's energies can be several meV off.", "The magnetic order is undecided, since the lowest states are too close to rank with confidence. One of them has a net moment of 0.4 μB per formula unit, and the values are for another.", "No state is clearly lower than this one, of those found from 87 collinear starts. The list's distances and energies, per magnetic atom, are from rougher runs with fewer k-points, on the structure relaxed from parallel spins. With the full k-points, and relaxed only where that promised a gain, the best other state lies 0.4 meV per magnetic atom lower. That is so slight that parallel spins are shown by convention. The list leaves out further states, from +0.4 up. The atoms that count as magnetic here are 7/12 of the Sc."]}}